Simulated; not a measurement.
{"formula": "Mo3MnGa2C2", "space_group": "P3m1", "property": "magnetic ground state among collinear orders", "method": {"name": "r²SCAN", "program": "dft", "known_error": "On metals of V to Ni other than oxides and halides in our tests, it told rightly whether a magnet has a net moment or is an antiferromagnet in 82 of 96, made strong magnets' net moments 14% too large on average, and gave moments to 13 of 22 that have no magnetic order. Its competing phases and elements may have used any of our builds. Put on one zero, their energies agreed within 0.13 meV per atom in nine of ten, but about one magnetic run in fifty ended in another state."}, "notes": ["The moments are spins alone, and a site's is that within a sphere whose radius is about 0.4 of its atom's shortest bond.", "A label such as Mo1 counts that element's sites, in the structure's order.", "Moments that are too large can reverse the polarisation's sign, as they do in iron.", "In our tests r²SCAN made most magnetic metals' net moments too large, a few by over half. A weak moment can be several times too large, and even a large one may not be real."], "caution": "Some of these results are doubtful; see the notes after them.", "values": {"magnetic_order": "ferromagnetic", "kind_of_order_is_decided_in_this_method": false, "net_moment_μB_per_formula_unit": 2.21, "magnetisation_T": 0.25, "site_moments_μB": {"Mo1": -0.16, "Mn": 2.5, "Ga1": -0.06, "C2": -0.14}, "spin_polarisation_at_fermi_level_percent": -7, "list_of_orders": [{"order": "spins opposed in none of the Mn–Mn pairs at 3.03 Å and half at 12.90 Å", "energy_meV_per_magnetic_atom": -0.9}, {"order": "spins opposed in none of the Mn–Mn pairs at 3.03 Å and all at 12.90 Å", "energy_meV_per_magnetic_atom": -0.3}, {"order": "parallel spins", "energy_meV_per_magnetic_atom": 0}, {"order": "spins opposed in 1/3 of the Mn–Mn pairs at 3.03 Å and none at 12.90 Å", "energy_meV_per_magnetic_atom": 75}]}, "structure": {"cell": {"a": 3.026, "c": 12.918}, "sites": [["Mo", "1a", 0, 0, 0], ["Mo", "1a", 0, 0, 0.3295], ["Mo", "1b", "1/3", "2/3", 0.5129], ["Mn", "1b", "1/3", "2/3", 0.8304], ["Ga", "1a", 0, 0, 0.675], ["Ga", "1b", "1/3", "2/3", 0.1657], ["C", "1c", "2/3", "1/3", 0.4212], ["C", "1c", "2/3", "1/3", 0.9082]], "relaxed_in": "r²SCAN", "starting_structure": "a calculated one from the Open Quantum Materials Database"}, "ground_state": {"method": "r²SCAN", "program": "dft", "energy_above_hull_meV_per_atom": 53}, "notes_on_the_results": {"notes": ["By their coarse meshes of k-points, the list's energies can be several meV off.", "The polarisation is averaged over about 0.1 eV, and is negative since it favours the minority spin.", "The magnetic order is undecided, since the lowest states are too close to rank with confidence. One of them has opposed spins and no net moment, and the values are for another.", "No state is clearly lower than this one, of those found from 11 collinear starts. The list's distances and energies, per Mn, are from rougher runs with fewer k-points, on the structure relaxed from parallel spins. With the two compared states relaxed and with the full k-points, the best other state lies 0.2 meV per Mn lower. That is so slight that parallel spins are shown by convention. The list leaves out further states, from +97 up."]}}